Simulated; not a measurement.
{"formula": "Lu2W3O12", "space_group": "Pbcn", "property": "orbital make-up of the electronic states", "method": {"name": "r²SCAN, with Löwdin's projections of the states", "program": "our DFT code", "known_error": "In our tests on 61 crystals, our DFT code and VASP agreed within 0.05 eV on a centre and 1 point on a share nine times in ten, but another choice of orbitals often changes a share by 10 to 60% of itself, and typically moves a centre by 0.1 eV, or by 0.3 for an early metal's d and 0.7 for a metal's p."}, "notes": ["Our DFT code projects the states on free atoms' orbitals, made orthogonal by Löwdin's method, and our own script averages over energy, so counts and shares are approximate.", "A shell's centre is the mean energy of the middle 80% of its filled states, over all its element's atoms, and its marks are the means around their 10% and 90% points. Its count includes its share of the bonds, so a formally empty shell has one too.", "What a shell has below the lowest energy that is counted, as in the 2s bands of N, O and F, is left out, so its count can be short.", "Energies are from the valence-band top, and states are counted down to −12 eV. A shell may have gaps between its marks, so its centre is a mean and needn't be a level. Weight in a distant band can pull a mark far out, and the centre too.", "The shares of the highest filled and the lowest empty state are means over any states that are degenerate with them. Those within 0.3 eV can differ, since a flatter band nearby can outweigh that state.", "The rest of the states lies in shells that aren't named, such as most elements' outer s, or in no orbital, as between the atoms. Most metals' empty p shells aren't projected on, so their neighbours' counts and shares take in part of that weight.", "The d shell of Lu is wide enough to take in part of the neighbours' states, so its weight in the filled states can be too high.", "r²SCAN puts Lu's filled 4f levels too high, so their centre is too shallow, and their share of the highest filled states can be too high.", "These states are calculated without spin–orbit coupling, which would split Lu 4f and W 5d.", "The remaining notes are on the crystal's structure and ground state.", "In a wide-gap oxide of Ti, V, Nb, Ta, Mo or W, the gap in r²SCAN is typically 0 to 15% below the measured edge of absorption, by our tests.", "With spin–orbit coupling a gap in r²SCAN is usually too narrow, so it needn't be nearer the real one than the gap without."], "caution": "The crystal's structure or ground state is in some doubt; see the notes after the results.", "values": {"filled_shells": {"Lu 5d": {"electrons_per_atom": 1.1, "centre_eV": -2.52, "lower_mark_eV": -3.9, "upper_mark_eV": -0.8}, "Lu 4f": {"electrons_per_atom": 14.0, "centre_eV": -0.98, "lower_mark_eV": -1.4, "upper_mark_eV": -0.4}, "W 5d": {"electrons_per_atom": 3.1, "centre_eV": -3.31, "lower_mark_eV": -4.0, "upper_mark_eV": -2.5}, "O 2p": {"electrons_per_atom": 4.8, "centre_eV": -1.76, "lower_mark_eV": -3.7, "upper_mark_eV": -0.2}}, "shares_within_0.3_eV_of_the_valence_band_top_percent": {"O 2p": 83, "Lu 4f": 15, "the rest": 1}, "shares_within_0.3_eV_of_the_conduction_band_bottom_percent": {"W 5d": 55, "O 2p": 23, "Lu 5d": 19, "the rest": 3}, "shares_of_the_highest_filled_state_percent": {"O 2p": 95, "Lu 4f": 4, "the rest": 1}, "shares_of_the_lowest_empty_state_percent": {"W 5d": 55, "Lu 5d": 25, "O 2p": 18, "the rest": 2}}, "structure": {"cell": {"a": 13.833, "b": 9.913, "c": 10.015}, "sites": [["Lu", "8d", 0.1181, 0.2493, 0.0328], ["W", "4c", 0, 0.9743, 0.25], ["W", "8d", 0.1435, 0.3927, 0.3839], ["O", "8d", 0.0312, 0.3206, 0.4302], ["O", "8d", 0.0616, 0.1285, 0.8672], ["O", "8d", 0.0851, 0.0783, 0.1664], ["O", "8d", 0.1396, 0.4305, 0.9112], ["O", "8d", 0.1645, 0.3607, 0.212], ["O", "8d", 0.237, 0.3201, 0.4818]], "relaxed_in": "r²SCAN", "starting_structure": "a calculated one from the Materials Project"}, "ground_state": {"method": "r²SCAN", "program": "our DFT code", "energy_above_hull_meV_per_atom": 0, "magnetic_order": "none"}, "notes_on_the_results": {"notes": ["The remaining notes are on the crystal's structure and ground state.", "The ground state's band edges weren't searched for again with spin–orbit coupling, so its gap with that may be too wide."]}, "run_times": {"this_property": ["Our DFT code, r²SCAN single point with density of states (68 atoms, 3×3×3 k-mesh, 144-point k-mesh for the density of states): 8.0 min on 16 vCPUs (AMD EPYC)."]}}